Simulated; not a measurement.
{"series": "Guests making the same hops into vacancies of amorphous Ta₄N, in which only the guest changes", "guest": "Bi", "host": "amorphous Ta₄N", "what": "One Bi atom on a site of Ta, hopping into a vacancy of that site's element beside it. A real glass needn't diffuse by vacancies, which can close up, above all when it's warm.", "method": "Plane-wave PAW DFT in our DFT code, in neutral cells at the host's own lattice, with a Gaussian smearing of 0.1 eV and no vibrational terms. r²SCAN relaxed the atoms to about 0.025 eV/Å, and ran climbing-image elastic bands to 0.06, at the one k-point (¼, ¼, ¼) and without the program's default test that a top has only one unstable direction. Its energies are single points with a search for lower electronic states, on a shifted 2×2×2 mesh, with a smooth cutoff centred on 510 eV, and are extrapolated to no smearing. PBEsol and RPBE have the same structures, scaled to the host's volume in that functional, with no relaxation or search of their own, so a very low barrier can come out negative. They start from r²SCAN's state, or for a foreign guest from V to Ni afresh, with a moment on it.", "search": "The learned potential PET-MAD-S 1.6 tried 24 random vacancies, each with up to three of its nearest like atoms. 21 stayed open at both ends of a hop with a barrier, and each took its easiest such hop. r²SCAN ran 12 of them for the host's own atom, and these are among those that it confirmed. So they aren't a fair sample of all its sites, and probably favour that atom over a guest. A guest starts from that atom's band. The potential also relaxed three bowed paths for it, and r²SCAN ran the lowest that went another way, if that was about as low. Other neighbours' hops, and the vacancy's way back round the guest, weren't tried.", "definitions": "The substitution energy is that of exchanging a host atom for the guest, with both elements as reservoirs. It and the binding count from any lower state to which the host relaxed once its atom was put back (host_settled_by_eV). A vacancy's formation energy is against its own element too. The binding is positive where the guest makes the vacancy cheaper to form. The barrier is the path's top over its start. The activation over the host's own atom is the guest's barrier, less that atom's on the same hop and less the binding. An element's reference is its crystal, relaxed in each functional: rhombohedral Bi; body-centred cubic Ta. A rate is (kT/h) exp(−barrier/kT), with that prefactor assumed, for a guest that is already at the start. It ignores the hop back, and so is no rate of diffusion. Neighbours lie within 0.45 Å of the sum of the two covalent radii. Charges and volumes are Bader's, and are null where the program warned of unstable basins at or beside the guest, and for Be, whose charges proved erratic. Moments are Hirshfeld's, and in a host that is otherwise no magnet a small one on the cell alone may be an artefact. atoms_near lists those within 3.6 Å of the guest, by their x, y and z from it in Å. band is at the one k-point, and gives each image's distance of the guest from its start in Å, and its energy in eV. Of the other bands, an unfinished one was usually stopped as too high, so its top is no saddle, and one to no well ends under 0.05 eV below its top. band's_warnings are the program's own codes. estimated_change_at_a_relaxed_volume_eV comes from the pressures and the bulk modulus, and isn't included in any value.", "lab_check": "This sort of host hasn't been checked. In metallic glasses, changes between guests in the main method's mean activation over the host's own atom missed those in measured activation energies of diffusion by 105% of their size.", "known_errors": "Sites differ, and one guest's barriers in one host scatter by a median 60% of their mean. A missed path leaves a barrier too high. Twice as many bowed paths from another seed moved 48 barriers by a mean of 0.000 eV (0.0% of their mean size). Going from the one k-point to the mesh moved 1309 barriers of voids and vacancies by a mean of 0.05 eV (5% of their mean size), and a 3×3×3 mesh then moved 16 voids' barriers by a mean of 0.02 eV (1% of their mean size). VASP's r²SCAN, on the same structures, differed from 23 barriers by a mean of 0.005 eV (0.5% of their mean size). The test of a top's order left 13 voids' barriers unchanged, 12 of them in metallic glasses. Three more, in trial cells of nitrides, gave no comparison, as the repeat found a lower start. No larger cell was tried.", "the_host": {"cells": "3 periodic cells with no surface, chosen from four or five for a low energy and no strong Bragg peak, though so small a cell can be partly ordered or demixed. Learned potentials quenched them from the melt (NEP89, under 1 GPa, at about 200 K/ps; PET-MAD-S 1.6 at about 300 K/ps), with springs to keep hot anions from pairing. The learned PET-MAD-S 1.6 annealed each briefly and kept whichever of 650 or more local disturbances, swaps of unlike atoms among them, lowered it, and r²SCAN relaxed it to about zero stress. Such a glass can still settle further, and a deposited film can be more porous, less pure or crystalline.", "atoms_in_a_cell": {"N": 20, "Ta": 80}, "in_r²SCAN_without_spin": {"density_g_cm3": 15.5, "one_cell's_rough_bulk_modulus_GPa": 220, "states_at_the_Fermi_level_per_eV_and_atom": 0.56, "mean_Bader_charges_e": {"N": -1.79, "Ta": 0.45}}}, "over_the_hops": {"on_Ta_sites": {"substitution_energy_eV": {"count": 4, "mean": {"r²SCAN": 2.1, "PBEsol": 2.01, "RPBE": 2.1}, "r²SCAN's_range": [1.66, 2.38], "r²SCAN's_standard_error": 0.15, "methods'_agreement_beyond_0.05_eV": {"on_each_member's_sign": {"agree": 4, "disagree": 0}, "on_each_pair's_order": {"agree": 5, "disagree": 1}}}, "binding_to_the_vacancy_eV": {"count": 2, "mean": {"r²SCAN": 0.66, "PBEsol": 0.59, "RPBE": 0.64}, "r²SCAN's_range": [-0.13, 1.46], "r²SCAN's_standard_error": 0.8, "methods'_agreement_beyond_0.05_eV": {"on_each_member's_sign": {"agree": 2, "disagree": 0}, "on_each_pair's_order": {"agree": 1, "disagree": 0}}}, "barrier_eV": {"count": 2, "mean": {"r²SCAN": 1.14, "PBEsol": 1.05, "RPBE": 1.1}, "r²SCAN's_range": [0.13, 2.15], "r²SCAN's_standard_error": 1.01, "methods'_agreement_beyond_0.05_eV": {"on_each_member's_sign": {"agree": 2, "disagree": 0}, "on_each_pair's_order": {"agree": 1, "disagree": 0}}}, "activation_over_the_host's_own_atom_eV": {"count": 2, "mean": {"r²SCAN": -0.58, "PBEsol": -0.55, "RPBE": -0.56}, "r²SCAN's_range": [-1.89, 0.72], "r²SCAN's_standard_error": 1.31, "methods'_agreement_beyond_0.05_eV": {"on_each_member's_sign": {"agree": 2, "disagree": 0}, "on_each_pair's_order": {"agree": 1, "disagree": 0}}}}}, "hops": [{"hop": 1, "cell": 1, "between_sites_of": "Ta", "barrier_eV": {"r²SCAN": 2.15, "PBEsol": 1.93, "RPBE": 2.03}, "end_over_start_eV": {"r²SCAN": 0.87, "PBEsol": 0.72, "RPBE": 0.74}, "substitution_energy_eV": {"r²SCAN": 2.21, "PBEsol": 2.0, "RPBE": 2.17}, "binding_to_the_vacancy_eV": {"r²SCAN": -0.13, "PBEsol": -0.2, "RPBE": -0.1}, "activation_over_the_host's_own_atom_eV": {"r²SCAN": 0.72, "PBEsol": 0.66, "RPBE": 0.62}, "barrier_of_the_host's_own_atom_eV": {"r²SCAN": 1.56, "PBEsol": 1.47, "RPBE": 1.51}, "vacancy's_formation_energy_with_no_guest_eV": {"r²SCAN": 3.41, "PBEsol": 3.53, "RPBE": 2.99}, "log10_of_the_hop's_rate_per_s": {"100 °C": {"r²SCAN": -16.1, "PBEsol": -13.1, "RPBE": -14.6, "spread": 3.0}, "400 °C": {"r²SCAN": -2.9, "PBEsol": -1.3, "RPBE": -2.1, "spread": 1.6}}, "in_r²SCAN": {"with_no_vacancy": {"distance_from_the_site_Å": 0.5, "neighbours": {"Ta": {"count": 11, "shortest_Å": 2.77, "mean_Å": 3.11}}, "charge_e": -0.63, "volume_Å³": 24.1, "moment_μB": 0.0}, "at_the_start": {"neighbours": {"Ta": {"count": 11, "shortest_Å": 2.82, "mean_Å": 3.13}}, "charge_e": -0.59, "volume_Å³": 25.3, "moment_μB": 0.0, "atoms_near": "N -2.13 1.34 -1.16; Ta 1.98 -2.01 -0.04; Ta 1.13 2.63 0.26; Ta -0.71 1.62 2.28; Ta -0.09 -1.74 2.38; Ta 2.64 0.84 -1.26; N -0.42 -0.75 -2.93; Ta 2.58 0.30 1.77; Ta -1.62 -2.74 0.30; Ta -3.12 0.62 0.54; Ta -2.33 -0.31 -2.38; Ta -1.58 3.10 -0.12; Ta -0.48 -2.68 -2.20"}, "at_the_top": {"neighbours": {"N": {"count": 2, "shortest_Å": 2.33, "mean_Å": 2.46}, "Ta": {"count": 6, "shortest_Å": 2.79, "mean_Å": 3.03}}, "charge_e": 0.17, "volume_Å³": 24.4, "moment_μB": 0.0, "atoms_near": "N -2.25 0.41 0.46; N 1.90 0.22 -1.76; Ta 1.19 1.71 1.85; Ta -2.34 -1.32 -0.94; Ta 2.84 -0.03 0.18; N -0.57 -2.42 -1.81; Ta 1.67 -2.01 -1.67; Ta -1.62 2.20 1.51; Ta 1.77 -2.68 1.40"}, "moving_most_across_the_top": "the guest", "at_the_end": {"neighbours": {"N": {"count": 1, "shortest_Å": 2.5, "mean_Å": 2.5}, "Ta": {"count": 10, "shortest_Å": 2.88, "mean_Å": 3.11}}, "charge_e": -0.11, "volume_Å³": 23.2, "moment_μB": 0.0}, "jump_Å": 3.34, "neighbours_left_behind": 8, "other_atoms_that_moved_over_1_Å": [], "band": [[0.0, 0.0], [0.1, 0.41], [0.6, 0.81], [1.7, 2.17], [2.8, 1.46], [3.3, 1.16], [3.3, 0.83]], "moved_with_spin": false, "rise_in_the_cell's_pressure_from_start_to_top_GPa": -0.2, "estimated_change_at_a_relaxed_volume_eV": {"barrier": 0.01}}}, {"hop": 2, "cell": 1, "between_sites_of": "Ta", "no_barrier": "From both sites the guest relaxed to within 1 Å of one place, so it makes no hop between them.", "no_binding": "The guest's places with and without the vacancy are 1.3 Å apart, so the difference between two sites might count as binding.", "doubts": ["At the start, the guest lies over 1 Å from its place in the hop of the host's own atom."], "substitution_energy_eV": {"r²SCAN": 2.15, "PBEsol": 2.09, "RPBE": 2.16}, "barrier_of_the_host's_own_atom_eV": {"r²SCAN": 0.37, "PBEsol": 0.37, "RPBE": 0.33}, "vacancy's_formation_energy_with_no_guest_eV": {"r²SCAN": 1.6, "PBEsol": 1.64, "RPBE": 1.47}, "in_r²SCAN": {"with_no_vacancy": {"distance_from_the_site_Å": 0.8, "neighbours": {"Ta": {"count": 11, "shortest_Å": 2.71, "mean_Å": 3.11}}, "charge_e": -0.63, "volume_Å³": 24.1, "moment_μB": 0.0}, "at_the_start": {"neighbours": {"Ta": {"count": 9, "shortest_Å": 2.89, "mean_Å": 3.1}}, "charge_e": -0.54, "volume_Å³": 25.7, "moment_μB": 0.0, "atoms_near": "N -2.34 0.55 -1.57; Ta 2.61 1.05 0.65; Ta 1.54 -1.34 2.09; Ta -0.62 -2.78 0.69; Ta 0.37 1.36 2.64; Ta -2.44 -1.44 -0.99; Ta 2.41 -1.29 -1.24; Ta 0.42 3.04 0.18; N 0.10 2.57 -2.02; Ta -0.33 -2.23 -2.72; Ta 2.00 1.85 -2.33"}}}, {"hop": 3, "cell": 2, "between_sites_of": "Ta", "doubts": ["Some of these results are doubtful; see the notes after them."], "barrier_eV": {"r²SCAN": 0.13, "PBEsol": 0.18, "RPBE": 0.16}, "end_over_start_eV": {"r²SCAN": -0.7, "PBEsol": -0.65, "RPBE": -0.56}, "substitution_energy_eV": {"r²SCAN": 1.66, "PBEsol": 1.62, "RPBE": 1.73}, "binding_to_the_vacancy_eV": {"r²SCAN": 1.46, "PBEsol": 1.37, "RPBE": 1.38}, "activation_over_the_host's_own_atom_eV": {"r²SCAN": -1.89, "PBEsol": -1.75, "RPBE": -1.74}, "barrier_of_the_host's_own_atom_eV": {"r²SCAN": 0.56, "PBEsol": 0.56, "RPBE": 0.53}, "vacancy's_formation_energy_with_no_guest_eV": {"PBEsol": 4.45, "RPBE": 4.03}, "log10_of_the_hop's_rate_per_s": {"100 °C": {"r²SCAN": 11.2, "PBEsol": 10.5, "RPBE": 10.7, "spread": 0.7}, "400 °C": {"r²SCAN": 12.2, "PBEsol": 11.8, "RPBE": 11.9, "spread": 0.4}}, "in_r²SCAN": {"with_no_vacancy": {"distance_from_the_site_Å": 0.3, "neighbours": {"Ta": {"count": 11, "shortest_Å": 2.78, "mean_Å": 3.06}}, "charge_e": -0.75, "volume_Å³": 24.1, "moment_μB": 0.0}, "at_the_start": {"neighbours": {"Ta": {"count": 9, "shortest_Å": 2.76, "mean_Å": 3.09}}, "charge_e": -0.56, "volume_Å³": 26.4, "moment_μB": 0.0, "atoms_near": "N 2.24 0.66 1.44; Ta 0.09 -2.67 0.68; Ta -1.82 1.00 -1.83; Ta 0.75 2.29 -1.73; Ta -1.99 -0.81 2.12; Ta 1.06 -0.25 2.88; Ta 2.97 0.71 -0.49; Ta -0.95 1.79 2.54; Ta -2.37 -2.13 -0.66; N 1.24 -2.81 -1.46; N -0.12 3.22 1.33"}, "at_the_top": {"neighbours": {"Ta": {"count": 9, "shortest_Å": 2.75, "mean_Å": 3.09}}, "charge_e": -0.58, "volume_Å³": 26.5, "moment_μB": 0.0, "atoms_near": "Ta 0.06 -2.67 0.67; N 2.24 0.68 1.47; Ta -1.86 0.98 -1.81; Ta 0.71 2.29 -1.71; Ta -2.02 -0.77 2.08; Ta 2.93 0.71 -0.50; Ta 1.05 -0.26 2.91; Ta -0.93 1.81 2.54; Ta -2.44 -2.11 -0.69; N 1.21 -2.81 -1.50; N -0.12 3.22 1.31; Ta 2.87 -2.09 -0.50"}, "moving_most_across_the_top": "N, 5.2 Å from the guest", "at_the_end": {"neighbours": {"Ta": {"count": 12, "shortest_Å": 2.85, "mean_Å": 3.15}}, "charge_e": -0.71, "volume_Å³": 26.1, "moment_μB": 0.0}, "jump_Å": 2.38, "neighbours_left_behind": 5, "other_atoms_that_moved_over_1_Å": ["N 1.5"], "band": [[0.0, 0.0], [0.0, 0.03], [0.0, 0.15], [0.1, -0.08], [0.4, -0.08], [1.2, -0.06], [1.9, -0.52], [2.4, -0.76]], "moved_with_spin": false, "rise_in_the_cell's_pressure_from_start_to_top_GPa": 0.09, "estimated_change_at_a_relaxed_volume_eV": {"barrier": 0.0}}, "notes_on_the_results": {"doubts": ["The motion across the top is chiefly that of other atoms, so the barrier of the hopping atom's own step may differ.", "At the end, a host atom lies over 1 Å from its place in the hop of the host's own atom."]}}, {"hop": 4, "cell": 3, "between_sites_of": "Ta", "no_barrier": "From both sites the guest relaxed to within 1 Å of one place, so it makes no hop between them.", "no_binding": "The guest's places with and without the vacancy are 2.6 Å apart, so the difference between two sites would count as binding.", "doubts": ["At the start, the guest lies over 1 Å from its place in the hop of the host's own atom."], "substitution_energy_eV": {"r²SCAN": 2.38, "PBEsol": 2.31, "RPBE": 2.33}, "barrier_of_the_host's_own_atom_eV": {"r²SCAN": 0.63, "PBEsol": 0.56, "RPBE": 0.64}, "vacancy's_formation_energy_with_no_guest_eV": {"r²SCAN": 2.87, "PBEsol": 2.98, "RPBE": 2.57}, "in_r²SCAN": {"with_no_vacancy": {"distance_from_the_site_Å": 0.8, "neighbours": {"Ta": {"count": 9, "shortest_Å": 2.69, "mean_Å": 2.98}}, "charge_e": -0.79, "volume_Å³": 24.3, "moment_μB": 0.0}, "at_the_start": {"neighbours": {"N": {"count": 1, "shortest_Å": 2.6, "mean_Å": 2.6}, "Ta": {"count": 10, "shortest_Å": 2.91, "mean_Å": 3.13}}, "charge_e": -0.5, "volume_Å³": 25.9, "moment_μB": 0.0, "atoms_near": "N 0.02 -2.52 0.63; Ta 1.40 2.55 0.05; Ta 1.77 0.32 2.40; Ta -1.50 2.57 -0.52; N -1.49 1.39 -2.24; Ta 2.98 0.00 -0.95; Ta -0.73 1.90 2.39; Ta 2.22 -2.14 0.64; Ta 0.92 -2.13 -2.14; Ta 0.85 1.77 -2.53; Ta -2.08 -2.46 0.43; Ta -1.34 -0.48 -3.06; N -2.07 0.28 2.85"}}}], "run_times": ["r²SCAN relaxations and elastic bands in our DFT code, for a hop into a vacancy, 7 runs (99 atoms): 28 to 54 s each on one H100.", "searches for lower electronic states, and single points in r²SCAN, PBEsol and RPBE, in our DFT code, 6 runs (99 to 100 atoms): 51 to 147 s each on one H200.", "a search for paths on the learned potential PET-MAD-S 1.6, 4 runs (99 atoms): 58 to 644 s each on 4 vCPUs (AMD EPYC).", "searches for lower electronic states, and single points in r²SCAN, PBEsol and RPBE, in our DFT code, 9 runs (99 to 100 atoms): 51 to 170 s each on one H100.", "r²SCAN relaxations in our DFT code, of a guest on the host's site, 4 runs (100 atoms): 390 to 862 s each on 8 vCPUs (AMD EPYC 9755).", "r²SCAN relaxations and elastic bands in our DFT code, for a hop into a vacancy (99 atoms): 36 s on one H200.", "r²SCAN relaxation of an element's crystal in our DFT code, 2 runs (1 to 2 atoms): 11 to 18 s each on 8 vCPUs (AMD EPYC).", "PBEsol relaxation of an element's crystal in our DFT code, 2 runs (1 to 2 atoms): 8 to 12 s each on 8 vCPUs (AMD EPYC).", "RPBE relaxation of an element's crystal in our DFT code, 2 runs (1 to 2 atoms): 9 to 13 s each on 8 vCPUs (AMD EPYC)."]}